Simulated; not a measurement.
{"formula": "CuHfSn2S5", "space_group": "Cmc2_1", "property": "Mössbauer parameters", "of": {"nucleus": "119Sn"}, "method": {"name": "r²SCAN", "program": "dft", "known_error": "In our tests its isomer shifts missed 27 measured ones by 0.12 mm/s on average, and its splittings were typically a quarter off, and too large for tin(II)."}, "notes": ["The parameters are for atoms at rest. Velocities are for the γ ray of 23.87 keV. The splitting has the sign of eQVzz, for the excited level's tabulated quadrupole moment Q of −132 mb (Stone, IAEA, INDC(NDS)-0833, 2021). A site's number counts its element's sites in the structure's order.", "The isomer shift is against CaSnO₃ or SnO₂, from the density at the nucleus by a straight line that is fitted to the measured shifts of 27 sites. How well it ranks similar crystals hasn't been tested.", "Spin–orbit coupling is left out, which can move the gradients at and beside Hf and Sn. In our tests it moved some heavy elements' by next to nothing, and Bi's in Bi₂Se₃ by over half."], "caution": "The crystal's structure or ground state is in some doubt; see the notes after the results.", "values": {"sites": {"Sn1": {"isomer_shift_mm_per_s": 3.55, "quadrupole_splitting_mm_per_s": -1.54, "Vzz_1e21_V_per_m2": 18.4, "asymmetry": 0.27, "Vzz_axis": "at 86° to its shortest bond (to S)"}, "Sn2": {"isomer_shift_mm_per_s": 3.21, "quadrupole_splitting_mm_per_s": -0.95, "Vzz_1e21_V_per_m2": 10.8, "asymmetry": 0.62, "Vzz_axis": "at 86° to its shortest bond (to S)"}}, "mean_isomer_shift_mm_per_s": 3.38}, "structure": {"cell": {"a": 3.692, "b": 16.413, "c": 12.725}, "sites": [["Cu", "4a", 0, 0.0624, 0], ["Hf", "4a", 0, 0.3089, 0.4101], ["Sn", "4a", 0, 0.3868, 0.1274], ["Sn", "4a", 0, 0.3935, 0.7876], ["S", "4a", 0, -0.0005, 0.1589], ["S", "4a", 0, 0.1492, 0.421], ["S", "4a", 0, 0.1986, 0.0435], ["S", "4a", 0, 0.2102, 0.7676], ["S", "4a", 0, 0.4606, 0.3987]], "relaxed_in": "r²SCAN", "starting_structure": "a calculated one from the Alexandria database"}, "ground_state": {"method": "r²SCAN", "program": "dft", "energy_above_hull_meV_per_atom": 98, "magnetic_order": "none"}, "notes_on_the_results": {"notes": ["By Löwdin's projections, Sn1's valence shell holds 1.82 s and 1.62 p electrons, of which the p orbital along the axis of Vzz holds 0.45 electrons, and the two across it 0.58 each on average; Sn2's valence shell holds 1.73 s and 1.71 p electrons, of which the p orbital along the axis of Vzz holds 0.52 electrons, and the two across it 0.59 each on average. These counts move charge from anions to cations, so they compare only between sites with like neighbours, and to about 0.03 electron. In our tests an imbalance of under 0.2 electron followed the gradient poorly. In a few test crystals an s electron was worth about +3.6 mm/s of shift, and a p electron −0.4.", "The remaining notes are on the crystal's structure and ground state.", "Started from a learned potential's guess instead, DFT relaxes the crystal into another form, with space group Cmc2_1 and 22.97 Å³ per atom, which is 17 meV per atom lower, and which the energy above the hull doesn't count."]}, "run_times": {"this_property": ["r²SCAN single point with electric field gradients, 2 runs (18 atoms): 50 s (240 k-points) and 1.8 min (480 k-points) on 16 vCPUs (Intel Xeon).", "r²SCAN single point (18 atoms, 240 k-points): 85 s on 16 vCPUs (Intel Xeon).", "Together these used 65 vCPU-minutes."]}}